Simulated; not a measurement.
{"formula": "PbBi2S4", "space_group": "Pnma", "property": "relaxed structure and ground state", "method": {"name": "BLYP", "program": "dft", "in_general": "The crystal is relaxed with density functional theory in a plane-wave PAW code, using BLYP, a GGA functional, with spin. DFT starts from a learned potential's guess (PET-MAD or PET-OMat) where that lies near the starting structure, and from the starting structure too where the guess goes far. A few collinear magnetic orders are tried wherever a moment survives, and the relaxation keeps the starting symmetry unless such an order lowers it. All this is at 0 K, for perfectly ordered crystals, without zero-point energy, spin–orbit coupling, a Hubbard U or long-range dispersion forces.", "caveats": ["Spin–orbit coupling, which is left out, may narrow or close this gap. In our tests on 266 insulators with bismuth, pooled over methods from PBE and r²SCAN to hybrids and G₀W₀, it took 0.45 eV off the gap in the median, and up to 1.7."]}, "structure": {"cell": {"a": 12.996, "b": 4.151, "c": 15.342}, "sites": [["Pb", "4c", 0.2084, 0.25, 0.1809], ["Bi", "4c", 0.078, 0.25, 0.9025], ["Bi", "4c", 0.0521, 0.25, 0.3907], ["S", "4c", -0.0069, 0.25, 0.2112], ["S", "4c", 0.0841, 0.25, 0.5788], ["S", "4c", 0.2895, 0.25, 0.8162], ["S", "4c", 0.3781, 0.25, 0.5292]], "relaxed_in": "BLYP", "starting_structure": "a measured one from the Crystallography Open Database", "before_relaxation": {"space_group": "Pnma", "cell": {"a": 11.802, "b": 4.076, "c": 14.569}, "sites": [["Pb", "4c", 0.2467, 0.25, 0.1526], ["Bi", "4c", 0.0681, 0.25, 0.8906], ["Bi", "4c", 0.1019, 0.25, 0.4053], ["S", "4c", 0.0174, 0.25, 0.2117], ["S", "4c", 0.0532, 0.25, 0.5931], ["S", "4c", 0.2587, 0.25, 0.7972], ["S", "4c", 0.3356, 0.25, 0.5161]]}}, "values": {"volume_Å3_per_atom": 29.56, "density_g_per_cm3": 6.05, "formation_energy_eV_per_atom": -0.413, "band_gap_eV": 1.16, "least_direct_gap_eV": 1.33, "magnetic_order": "none"}, "measured": ["The calculation began from the structure of COD 9010916 (Olsen et al., Physics and Chemistry of Minerals, 2007, doi:10.1007/s00269-007-0163-9)."], "notes_on_the_results": {"notes": ["Relaxed PbBi₂S₄: space group Pnma, 28 atoms in the primitive cell, 29.56 Å³ per atom, 6.05 g/cm³", "Neighbours: Pb has 5 S (1 at 2.84, 2 at 2.94 and 2 at 3.31 Å) [2 more S at 3.75 Å]. Bi1 has 6 S at 2.80 to 3.05 Å [BiS₆ octahedron, angles 86 to 97°]. Bi2 has 6 S at 2.77 to 3.14 Å [BiS₆ octahedron, uneven bonds, angles 80 to 105°]. S1 has 1 Pb at 2.84 Å and 3 Bi at 2.86 Å. S2 has 3 Bi (2 at 2.77 and 1 at 2.91 Å). S3 has 2 Pb at 2.94 Å and 3 Bi (1 at 3.05 and 2 at 3.14 Å). S4 has 3 Bi (1 at 2.80 and 2 at 2.90 Å) and 2 Pb at 3.31 Å. The shortest Pb–Bi distance is 3.81 Å.", "DFT ends in this structure both from the starting structure and from a learned potential's guess.", "Formation energy: −0.413 eV per atom, from fcc Pb (space group Fm-3m), rhombohedral Bi (space group R-3m) and orthorhombic S₈ (space group Fddd).", "Magnetism: no moments survive from a start with parallel spins.", "Band gap (BLYP): 1.16 eV, indirect, from a point near k = (0, 0.4, 0) to the zone-boundary point k = (0, 0, 0.5). The least direct gap is 1.33 eV, at the zone-boundary point k = (0, 0, 0.5). Spin–orbit coupling, which is left out, may narrow or close this gap. In our tests on 266 insulators with bismuth, pooled over methods from PBE and r²SCAN to hybrids and G₀W₀, it took 0.45 eV off the gap in the median, and up to 1.7. Here k is in the reciprocal axes of the conventional cell."]}, "run_times": {"this_calculation": ["The learned potential PET-MAD, first guess at the structure, which DFT may not use (28 atoms): 10 s on 4 vCPUs (AMD EPYC).", "BLYP single point, 2 runs (28 atoms, 12 k-points, spin-polarised): 75 to 76 s each on 4 vCPUs (Intel Xeon).", "BLYP relaxation, 4 runs (28 atoms): from 30 s (8 k-points, 2 steps) to 2.2 min (12 k-points, 11 steps) on 4 vCPUs (Intel Xeon), summing to 5.8 min.", "BLYP relaxation (28 atoms, 60 k-points, 6 steps): 19 s on 16 vCPUs (AMD EPYC).", "BLYP single point with band energies (28 atoms, 12 k-points, bands at 25 k-points): 16 s on 16 vCPUs (AMD EPYC).", "BLYP single point with band energies (28 atoms, 12 k-points, bands at 11 k-points): 35 s on 4 vCPUs (Intel Xeon).", "Together these used 46 vCPU-minutes."]}}